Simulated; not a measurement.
{"formula": "FeNi6Rh", "space_group": "P4/mmm", "property": "magnetocrystalline anisotropy and orbital moments", "method": {"name": "r²SCAN with spin–orbit coupling, in the projected form, by second variation, summed by tetrahedra", "program": "dft", "known_error": "On 20 ferromagnetic metals in our tests, given their measured structures and orders, it had the measured easy direction for 16 and the anisotropy constant within a factor of two for 10, but another order can reverse its sign. r²SCAN has no unique form for spins that can tilt. On 60 random magnets with small cells, in the DFT code but with smearing, older PAW data and coarser k-meshes, the spin–orbit part in its multicollinear form, which we trust less, differed from the projected form's by a median of 21%, and had the other sign for 6. In the projected form, second variation came within 10% of self-consistent runs for 56 of the 58 of those that had both."}, "notes": ["The anisotropy is for 0 K, and includes the dipolar energy. We haven't tested the orbital moments against measurements.", "An element's sites are numbered as they come in the structure.", "The remaining notes are on the crystal's structure and ground state.", "r²SCAN puts the magnetic metals Cr, Fe and Co too low in energy beside many of their compounds, so one that has been made can seem unstable, most of all where that element is among its competing phases.", "r²SCAN can give a metal moments that are too large, or that the real one lacks, and can choose the wrong order."], "caution": "The crystal's structure or ground state is in some doubt; see the notes after the results.", "structure": {"cell": {"a": 5.038, "c": 3.532}, "sites": [["Fe", "1a", 0, 0, 0], ["Ni", "2f", 0, 0.5, 0], ["Ni", "4k", 0.2459, 0.2459, 0.5], ["Rh", "1c", 0.5, 0.5, 0]], "relaxed_in": "r²SCAN", "starting_structure": "a calculated one from the Alexandria database"}, "values": {"anisotropy_constant_MJ_per_m3": -0.92, "anisotropy_energy_meV_per_magnetic_atom": -0.074, "easy_plane_at_right_angles_to": "c", "direction_is_clear_of_the_k_point_error": true, "field_that_turns_it_out_of_the_plane_T": 2.0, "spin_magnetisation_T": 1.13, "orbital_moments_μB": {"spins along c": {"Fe": 0.051, "Ni1": 0.051, "Ni2": 0.053, "Rh": 0.081}, "spins along a": {"Fe": 0.058, "Ni1": 0.055, "Ni2": 0.048, "Rh": 0.104}}}, "ground_state": {"method": "r²SCAN", "program": "dft", "energy_above_hull_meV_per_atom": 29, "magnetic_order": "ferromagnetic"}, "notes_on_the_results": {"notes": ["Spin–orbit coupling is added to the collinear state by second variation. In r²SCAN the spin moments within atomic spheres are Fe 3.18, Ni1 0.87, Ni2 0.88, Rh 0.82 μB. The magnetic atoms are taken to be those of Fe, Ni1 and Ni2.", "The spins lie in the plane at right angles to c. Along c they cost 0.074 meV per magnetic atom more, so K = −0.92 MJ/m³, to within about 0.06 from the k-points and how they are summed.", "In meV per magnetic atom, the energy along a less that along c is made of −0.070 from spin–orbit coupling in second variation with smearing, −0.006 from removing the smearing and +0.002 from the dipolar fields between the atoms (without a sample's shape). Half the change in each element's spin–orbit energy is Fe −0.021, Ni +0.029, Rh −0.077. That splits what two elements cause together equally between them, and would add up to the first part if second order were exact.", "Orbital moments are means over a site's atoms, projected on orthogonalised (Löwdin) atomic orbitals, in second variation, and positive where parallel to the atom's spin.", "As a magnet it has no easy axis, and so no magnetic hardness.", "The dipolar part is summed over the spin density of the run without spin–orbit coupling. It leaves out each atom's field on itself, taking an atom to be all the points that lie nearest to it.", "In its projected form, r²SCAN sees the spin density only along the direction that is being tested, so a tilt of the spins away from that direction has no exchange field.", "The finest k-mesh has 11,664 points. The directions' energies are summed on it by tetrahedra, which have no smearing but converge more slowly with the k-mesh. The density, the spin and orbital moments and the elements' shares have a Gaussian smearing of 0.1 eV. The PAW data and the cutoff, of 561 eV, are the defaults of the DFT code.", "The remaining notes are on the crystal's structure and ground state.", "The ground state leaves out spin–orbit coupling, which is strong on Rh, and can change or remove the moments, and with them the order and any gap."]}, "run_times": {"this_property": ["r²SCAN single point (8 atoms, 432 k-points, spin-polarised): 14 s on 4 vCPUs (Intel Xeon).", "NumPy and SciPy, dipolar sum over the spin density: 2 s on 4 vCPUs (Intel Xeon).", "r²SCAN single point with force-theorem magnetic anisotropy, continued from the converged state, 2 runs (8 atoms, 432 k-points, spin-polarised): 2.3 min (3,456-point k-mesh for the non-self-consistent bands) and 4.7 min (11,664-point k-mesh for the non-self-consistent bands) on 4 vCPUs (Intel Xeon).", "Together these used 29 vCPU-minutes."]}}